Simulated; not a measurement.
{"formula": "MnPd2Cu3", "space_group": "Fddd", "property": "relaxed structure and formation energy", "method": {"name": "r²SCAN", "program": "dft", "known_error": "On magnetic metals in our tests, it missed measured formation enthalpies by 0.08 eV per atom and volumes by 2% on average. Its competing phases and elements may have used any of our builds. Put on one zero, their energies agreed within 0.13 meV per atom in nine of ten, but about one magnetic run in fifty ended in another state."}, "notes": ["A learned potential took the relaxation's first steps, and DFT finished it. No distortion of lower symmetry was looked for, except any that an order of spins or orbitals brings, so the crystal may be unstable against one.", "The hull is built from a list of measured and predicted phases of these elements, in the same method. Most of those were relaxed by a learned potential and then loosely by DFT, which in a few left the potential's cell as it was.", "In our tests the cohesive energies of 22 transition metals missed by 0.4 eV per atom on average, and a compound carries its elements' errors in proportion.", "The states at the Fermi level are averaged over about 0.1 eV.", "A label such as Cu1 counts that element's sites, in the structure's order.", "The crystal's relaxation began in space group C2/c with 12 atoms in the primitive cell, and ended within 0.03 Å of the higher symmetry of space group Fddd.", "The formation energy is relative to antiferromagnetic δ-Mn (lower in r²SCAN than its usual form), fcc Pd (ferromagnetic in r²SCAN, unlike the real metal; the moments lower that metal by about 10 meV per Pd atom) and fcc Cu.", "Our list of phases has no other structure of this formula, so none was compared.", "r²SCAN can give a metal moments that are too large, or that the real one lacks, and can choose the wrong order."], "structure": {"origin_choice": 2, "cell": {"a": 5.279, "b": 7.651, "c": 15.734}, "sites": [["Mn", "8a", 0.125, 0.125, 0.125], ["Pd", "16g", 0.125, 0.125, 0.2983], ["Cu", "8b", 0.125, 0.125, 0.625], ["Cu", "16g", 0.125, 0.125, 0.4646]], "relaxed_in": "r²SCAN", "before_relaxation": {"source": "a calculated one from the Alexandria database", "space_group": "C2/c", "cell": {"a": 5.303, "b": 7.797, "c": 8.279, "beta": 107.03}, "sites": [["Mn", "4e", 0, 0.1269, 0.25], ["Pd", "8f", 0.1696, 0.126, 0.5957], ["Cu", "4e", 0, 0.6207, 0.25], ["Cu", "8f", 0.1605, 0.3756, 0.0718]]}}, "values": {"formation_energy_eV_per_atom": -0.195, "energy_above_hull_meV_per_atom": 55, "cohesive_energy_eV_per_atom": 4.05, "band_gap_eV": 0.0, "states_at_fermi_level_per_eV_per_atom": 0.33, "unenhanced_sommerfeld_coefficient_mJ_per_K2_per_mol_of_atoms": 0.77, "density_g_per_cm3": 9.58, "volume_Å3_per_atom": 13.24, "magnetic_order": "antiferromagnetic", "kind_of_order_is_decided_in_this_method": true, "net_moment_μB_per_formula_unit": 0.0, "dimensions_of_bonding": 3, "is_polar": false, "nearest_neighbours_Å": {"Cu–Cu": 2.52, "Mn–Pd": 2.62, "Pd–Cu": 2.62}, "neighbours": {"Mn": "6 Pd (4 at 2.62 and 2 at 2.73 Å) and 6 Cu (2 at 2.64 and 4 at 2.72 Å) [cuboctahedron]", "Pd": "7 Cu (3 at 2.62, 2 at 2.65 and 2 at 2.67 Å), 3 Mn (2 at 2.62 and 1 at 2.73 Å) and 2 Pd at 2.78 Å [cuboctahedron]", "Cu1": "6 Cu (2 at 2.52 and 4 at 2.72 Å), 4 Pd at 2.62 Å and 2 Mn at 2.64 Å [cuboctahedron]", "Cu2": "5 Cu (1 at 2.52, 2 at 2.58 and 2 at 2.72 Å), 5 Pd (1 at 2.62, 2 at 2.65 and 2 at 2.67 Å) and 2 Mn at 2.72 Å [cuboctahedron]"}, "lowest_mixture_of_other_formulas": [{"formula": "PdCu3", "space_group": "P4/mmm", "share_of_atoms": 0.667, "formation_energy_eV_per_atom": -0.102, "structure_is_from": "the Materials Project"}, {"formula": "MnPd", "space_group": "P4/mmm", "share_of_atoms": 0.333, "formation_energy_eV_per_atom": -0.544, "structure_is_from": "the Materials Project"}], "energy_above_that_mixture_meV_per_atom": 55}, "run_times": {"relaxation_and_ground_state": ["The learned potential PET-OMat, first guess at the structure, which DFT may not use (12 atoms): 8 s on 4 vCPUs (Intel Xeon).", "r²SCAN single point (12 atoms, 48 k-points, spin-polarised): 32 s on 4 vCPUs (Intel Xeon).", "r²SCAN single point, 13 runs (spin-polarised): from 10 s (12 atoms, 360 k-points, light settings) to 1.9 min (24 atoms, 180 k-points, light settings) on 16 vCPUs, summing to 12 min.", "r²SCAN relaxation, 4 runs (spin-polarised): from 31 s (12 atoms, 600 k-points, 5 steps) to 2.4 min (24 atoms, 300 k-points, 5 steps) on 16 vCPUs, summing to 5.2 min.", "r²SCAN single point with band energies (24 atoms, 300 k-points, bands at 220 k-points, spin-polarised): 3.6 min on 16 vCPUs (Intel Xeon).", "Together these used 5.5 vCPU-hours."]}}